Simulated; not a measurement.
{"formula": "YPdPtAl", "space_group": "P6_3mc", "property": "electric field gradients and quadrupole couplings", "method": {"name": "r²SCAN", "program": "our DFT code", "known_error": "These runs use's own PAW data, which differ from the ground state's."}, "notes": ["The gradients are for atoms at rest. Vzz is the tensor's principal value of largest size. A coupling is the size of eQVzz/h, for the isotope's tabulated quadrupole moment Q (Stone, IAEA, INDC(NDS)-0833, 2021).", "Spin–orbit coupling is left out, which can move the gradients at and beside Pt. In our tests it moved some heavy elements' by next to nothing, and Bi's in Bi₂Se₃ by over half.", "We haven't compared a gradient at Pt with measurement, so the known error doesn't cover it."], "caution": "Some of these results are doubtful; see the notes after them.", "structure": {"cell": {"a": 4.325, "c": 9.22}, "sites": [["Y", "2b", "1/3", "2/3", 0], ["Pd", "2b", "1/3", "2/3", 0.3302], ["Pt", "2b", "1/3", "2/3", 0.6704], ["Al", "2a", 0, 0, 0.2404]], "relaxed_in": "r²SCAN", "starting_structure": "a calculated one from the Open Quantum Materials Database"}, "values": {"sites": {"Y": {"Vzz_1e21_V_per_m2": -5.5, "asymmetry": 0.0}, "Pd": {"Vzz_1e21_V_per_m2": -2.34, "asymmetry": 0.0, "isotope": "105Pd", "quadrupole_coupling_size_MHz": 37.4, "highest_NQR_line_MHz": 11.2}, "Pt": {"Vzz_1e21_V_per_m2": -1.48, "asymmetry": 0.0, "Vzz_axis": "along c"}, "Al": {"Vzz_1e21_V_per_m2": 3.29, "asymmetry": 0.0, "isotope": "27Al", "quadrupole_coupling_size_MHz": 11.6, "highest_NQR_line_MHz": 3.49}}}, "ground_state": {"method": "r²SCAN", "program": "our DFT code", "energy_above_hull_meV_per_atom": 12, "magnetic_order": "none"}, "notes_on_the_results": {"notes": ["By Löwdin's projections in our DFT code, Pt's d orbitals hold 9.05 electrons, and dxy + dx²−y² − (dxz + dyz)/2 − dz² is −0.07, with z along the axis of Vzz. These counts move charge from anions to cations, so they compare only between sites with like neighbours, and to about 0.03 electron. A positive imbalance makes Vzz more positive, but uneven p orbitals, which aren't counted, often outweigh it.", "The gradient at Pd and Pt is what is left of large parts that cancel. In our repeats of gradients over 0.3 × 10²¹ V/m² that passed our other checks, our DFT code's and VASP's sizes differed by over a quarter at 3 of 36 sites of Pd.", "At Y, Pd and Al, a coarser mesh of k-points may change the gradient by up to a quarter, or by 0.04 × 10²¹ V/m² where it is small."]}, "run_times": {"this_property": ["Our DFT code, r²SCAN single point with electric field gradients (8 atoms, 3,249 k-points): 1.7 min on 4 vCPUs (Intel Xeon).", "Our DFT code, r²SCAN single point with electric field gradients on a coarser k-mesh as a check (8 atoms, 1,575 k-points): 66 s on 4 vCPUs (Intel Xeon).", "Our DFT code, r²SCAN single point (8 atoms, 864 k-points): 20 s on 4 vCPUs (AMD EPYC).", "Together these used 13 vCPU-minutes."]}}